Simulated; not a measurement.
{"formula": "Ba2CePaP4", "space_group": "P2/m", "property": "band gap", "method": {"name": "HSE06, without phonons or spin–orbit coupling", "program": "dft", "known_error": "We have no test on such magnets, and in our tests on 44 magnetic insulators of 3d metals HSE06 missed the measured gap by 0.7 eV on average."}, "notes": ["The least direct gap is taken within one spin.", "HSE06 with spin–orbit coupling isn't set up here for magnets.", "Spin–orbit coupling, which is left out, splits a partly filled f shell, and may change this gap markedly.", "Coordinates of k are in the reciprocal axes of the conventional cell.", "The remaining notes are on the crystal's structure and ground state.", "Few compounds of Pa have been made, so a missing competing phase is likelier than usual.", "r²SCAN leaves the 4f electron of trivalent Ce at the Fermi level, which can make an insulator a metal. A partly filled 4f shell has several states in r²SCAN, and a calculation can end in one that is up to 0.1 eV per atom above the lowest.", "DFT can miss strong correlation in the 5f bands of protactinium, so the real states at the Fermi level may be quite different.", "r²SCAN+rVV10 can give a metal moments that are too large, or that the real one lacks, and can choose the wrong order."], "caution": "The crystal's structure or ground state is in some doubt; see the notes after the results.", "structure": {"cell": {"a": 7.363, "b": 4.26, "c": 7.687, "beta": 108.6}, "sites": [["Ba", "1a", 0, 0, 0], ["Ba", "1e", 0.5, 0.5, 0], ["Ce", "1f", 0, 0.5, 0.5], ["Pa", "1g", 0.5, 0, 0.5], ["P", "2m", 0.252, 0, 0.706], ["P", "2n", 0.2789, 0.5, 0.2978]], "relaxed_in": "r²SCAN+rVV10", "starting_structure": "a calculated one from the Alexandria database"}, "values": {"band_gap_eV": 0.47, "gap_type": "between opposite spins", "valence_top_at": "zone-boundary point k = (0.5, 0, −0.5)", "conduction_bottom_at": "Γ", "least_direct_gap_eV": 0.63, "least_direct_gap_at": "Γ", "band_gap_with_spin_orbit_eV": null, "sizes_of_the_largest_moments_within_atomic_spheres_μB": {"Ce": 0.98}}, "ground_state": {"method": "r²SCAN+rVV10", "program": "dft", "energy_above_hull_meV_per_atom": 1, "band_gap_eV": 0.0, "band_gap_with_spin_orbit_eV": 0.0, "magnetic_order": "ferromagnetic", "kind_of_order_is_decided_in_this_method": false}, "notes_on_the_results": {"notes": ["The valence top is in the minority spin, and the conduction bottom in the other.", "The remaining notes are on the crystal's structure and ground state.", "The magnetic order is undecided, since the lowest states are too close to rank with confidence."]}, "run_times": {"this_property": ["HSE06 single point with band energies, 3 runs (8 atoms, 72 k-points, spin-polarised): from 7.7 min (bands at 5 k-points) to 14 min (bands at 6 k-points) on 16 vCPUs (Intel Xeon), summing to 32 min.", "PBEsol+U single point, with its SCF unconverged (8 atoms, 12 k-points, spin-polarised): 16 s on 4 vCPUs (AMD EPYC).", "PBEsol+U single point, 2 runs (8 atoms, 12 k-points, spin-polarised): 6 to 13 s each on 4 vCPUs (AMD EPYC).", "PBEsol+U search for the lowest filling of the orbitals (8 atoms, 12 k-points, spin-polarised, light settings): 11 s on 4 vCPUs (AMD EPYC).", "Together these used 8.5 vCPU-hours."]}}